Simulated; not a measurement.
{"formula": "GdPtAs", "space_group": "P6_3/mmc", "property": "magnetic ground state among collinear orders", "method": {"name": "r²SCAN", "program": "dft", "known_error": "On compounds whose moments are Gd's in our tests, it told rightly whether a magnet has a net moment or is an antiferromagnet in 74 of 88, and gave a net moment to 14 of the 68 antiferromagnets. Its competing phases and elements may have used one too. Put on one zero, their energies agreed within 0.13 meV per atom in nine of ten, but about one magnetic run in fifty ended in another state."}, "notes": ["The moments are spins alone, and a site's is that within a sphere whose radius is about 0.4 of its atom's shortest bond.", "A label such as Gd1 counts that element's sites, in the structure's order.", "The values with spin–orbit coupling rest on a further run, with no atom moved and the spins started along c. All the others leave it out.", "The polarisation is averaged over about 0.1 eV.", "r²SCAN can choose the wrong magnetic order in a metal."], "caution": "Some of these results are doubtful; see the notes after them.", "structure": {"cell": {"a": 4.285, "c": 15.554}, "sites": [["Gd", "2a", 0, 0, 0], ["Gd", "2b", 0, 0, 0.25], ["Pt", "4f", "1/3", "2/3", 0.133], ["As", "4f", "1/3", "2/3", 0.618]], "relaxed_in": "r²SCAN", "starting_structure": "a calculated one from the Open Quantum Materials Database"}, "values": {"magnetic_order": "ferromagnetic", "kind_of_order_is_decided_in_this_method": true, "net_moment_μB_per_formula_unit": 7.09, "magnetisation_T": 1.34, "site_moments_μB": {"Gd1": 7.06, "Gd2": 7.05, "Pt": -0.05, "As": -0.04}, "spin_polarisation_at_fermi_level_percent": 34, "with_spin_orbit": {"sizes_of_spin_moments_μB": {"Gd": 7.02}, "net_spin_moment_μB_per_formula_unit": 7.05}, "without_it_on_the_same_k_points": {"sizes_of_spin_moments_μB": {"Gd": 7.05}, "net_spin_moment_μB_per_formula_unit": 7.08}, "list_of_orders": [{"order": "parallel spins", "energy_meV_per_magnetic_atom": 0}, {"order": "spins opposed in all of the Gd1–Gd2 pairs at 3.89 Å, 2/3 of the Gd1–Gd1 pairs at 4.29 Å and 2/3 at 7.42 Å", "energy_meV_per_magnetic_atom": 7.6}, {"order": "spins opposed in half of the Gd1–Gd2 pairs at 3.89 Å, 2/3 of the Gd1–Gd1 pairs at 4.29 Å and 2/3 at 7.42 Å", "energy_meV_per_magnetic_atom": 7.8}]}, "ground_state": {"method": "r²SCAN", "program": "dft", "energy_above_hull_meV_per_atom": 0}, "notes_on_the_results": {"notes": ["By their coarse meshes of k-points, the list's energies can be several meV off.", "This is the lowest state found from seven collinear starts. The list's distances and energies, per Gd, are from rougher runs with fewer k-points, on the structure relaxed from parallel spins. With the two compared states relaxed and with the full k-points, the best other state lies 8.2 meV per Gd higher. The list leaves out further states, from +8.5 up."]}}